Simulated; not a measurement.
{"formula": "Ba3Hf2ZrO9", "space_group": "P-3m1", "property": "infrared spectrum", "method": {"name": "r²SCAN, from the harmonic vibrations at Γ and the Born charges", "program": "dft", "known_error": "In our tests of r²SCAN on 200 measured infrared and Raman lines of 41 crystals, half of the frequencies were within 1.6% and nine in ten within 7%, soft ones worst, but no intensity was compared with a measurement."}, "notes": ["By symmetry, the optical modes are 4A1g + 5Eg, seen in Raman spectra alone; 7A2u + 9Eu, seen in infrared spectra alone; and 2A1u + A2g, seen in neither.", "Only a few kinds of bond are examined in naming a mode's motion, so it may also stretch others.", "The lines are at their harmonic, transverse frequencies. Stability away from Γ wasn't calculated. Intensities are areas, averaged over directions and for a mole of the formula as it's written. A relative one has the largest as 100, and is null where symmetry forbids the line. Brackets give the direction of the field that is absorbed. Only the main shares of the kinetic energy are given.", "The values leave out spin–orbit coupling.", "The remaining notes are on the crystal's structure and ground state.", "The gap in r²SCAN is typically 20 to 30% too narrow, by our tests."], "values": {"infrared_active_lines": 16, "strongest_line_cm-1": 192, "its_intensity_km_per_mol": 6501, "total_intensity_km_per_mol": 18567, "highest_polar_longitudinal_frequency_cm-1": 791, "lines": [{"frequency_cm-1": 89, "symmetry": "A1g", "relative_intensity": null, "raman_active": true, "kinetic_energy": "Ba 89%"}, {"frequency_cm-1": 91, "symmetry": "A2u (∥ c)", "relative_intensity": 0, "raman_active": false, "kinetic_energy": "Ba 93%"}, {"frequency_cm-1": 95, "symmetry": "Eg", "relative_intensity": null, "raman_active": true, "kinetic_energy": "Ba 92%"}, {"frequency_cm-1": 95, "symmetry": "Eu (⊥ c)", "relative_intensity": 0, "raman_active": false, "kinetic_energy": "Ba 95%"}, {"frequency_cm-1": 109, "symmetry": "Eu (⊥ c)", "relative_intensity": 23, "raman_active": false, "kinetic_energy": "Ba 57%, O 23%, Hf 17%"}, {"frequency_cm-1": 109, "symmetry": "A2u (∥ c)", "relative_intensity": 12, "raman_active": false, "kinetic_energy": "Ba 57%, O 23%, Hf 16%"}, {"frequency_cm-1": 123, "symmetry": "A2g", "relative_intensity": null, "raman_active": false, "kinetic_energy": "O 100%"}, {"frequency_cm-1": 124, "symmetry": "A1u", "relative_intensity": null, "raman_active": false, "kinetic_energy": "O 100%"}, {"frequency_cm-1": 130, "symmetry": "Eg", "relative_intensity": null, "raman_active": true, "kinetic_energy": "O 75%, Hf 21%"}, {"frequency_cm-1": 134, "symmetry": "Eu (⊥ c)", "relative_intensity": 1, "raman_active": false, "kinetic_energy": "O 88%"}, {"frequency_cm-1": 191, "symmetry": "A2u (∥ c)", "relative_intensity": 50, "raman_active": false, "kinetic_energy": "O 62%, Hf 34%"}, {"frequency_cm-1": 192, "symmetry": "Eu (⊥ c)", "relative_intensity": 100, "raman_active": false, "kinetic_energy": "O 64%, Hf 31%"}, {"frequency_cm-1": 204, "symmetry": "A1g", "relative_intensity": null, "raman_active": true, "kinetic_energy": "Hf 85%"}, {"frequency_cm-1": 213, "symmetry": "Eu (⊥ c)", "relative_intensity": 0, "raman_active": false, "kinetic_energy": "O 100%"}, {"frequency_cm-1": 213, "symmetry": "A1u", "relative_intensity": null, "raman_active": false, "kinetic_energy": "O 100%"}, {"frequency_cm-1": 215, "symmetry": "Eg", "relative_intensity": null, "raman_active": true, "kinetic_energy": "Hf 71%, O 26%"}, {"frequency_cm-1": 256, "symmetry": "A2u (∥ c)", "relative_intensity": 4, "raman_active": false, "kinetic_energy": "Zr 75%"}, {"frequency_cm-1": 263, "symmetry": "Eu (⊥ c)", "relative_intensity": 6, "raman_active": false, "kinetic_energy": "Zr 73%"}, {"frequency_cm-1": 351, "symmetry": "Eg", "relative_intensity": null, "raman_active": true, "kinetic_energy": "O 98%"}, {"frequency_cm-1": 358, "symmetry": "Eu (⊥ c)", "relative_intensity": 0, "raman_active": false, "kinetic_energy": "O 97%"}, {"frequency_cm-1": 393, "symmetry": "A1g", "relative_intensity": null, "raman_active": true, "kinetic_energy": "O 96%"}, {"frequency_cm-1": 400, "symmetry": "A2u (∥ c)", "relative_intensity": 0, "raman_active": false, "kinetic_energy": "O 92%"}, {"frequency_cm-1": 511, "symmetry": "Eu (⊥ c)", "relative_intensity": 59, "raman_active": false, "kinetic_energy": "O 99%", "motion": "stretches Hf–O and Zr–O"}, {"frequency_cm-1": 511, "symmetry": "A2u (∥ c)", "relative_intensity": 30, "raman_active": false, "kinetic_energy": "O 99%", "motion": "stretches Hf–O"}, {"frequency_cm-1": 540, "symmetry": "Eg", "relative_intensity": null, "raman_active": true, "kinetic_energy": "O 100%", "motion": "stretches Hf–O and Zr–O"}, {"frequency_cm-1": 556, "symmetry": "Eu (⊥ c)", "relative_intensity": 0, "raman_active": false, "kinetic_energy": "O 100%", "motion": "stretches Hf–O"}, {"frequency_cm-1": 782, "symmetry": "A1g", "relative_intensity": null, "raman_active": true, "kinetic_energy": "O 99%", "motion": "stretches Hf–O and Zr–O"}, {"frequency_cm-1": 791, "symmetry": "A2u (∥ c)", "relative_intensity": 0, "raman_active": false, "kinetic_energy": "O 98%", "motion": "stretches Hf–O"}]}, "structure": {"cell": {"a": 5.92, "c": 7.251}, "sites": [["Ba", "1a", 0, 0, 0], ["Ba", "2d", "1/3", "2/3", 0.3336], ["Hf", "2d", "1/3", "2/3", 0.8344], ["Zr", "1b", 0, 0, 0.5], ["O", "3e", 0.5, 0, 0], ["O", "6i", 0.1674, 0.8326, 0.6676]], "relaxed_in": "r²SCAN", "starting_structure": "a calculated one from the Alexandria database"}, "ground_state": {"method": "r²SCAN", "program": "dft", "energy_above_hull_meV_per_atom": 0, "magnetic_order": "none"}, "notes_on_the_results": {"notes": ["The Born charges, as means over directions and each element's atoms, are 2.73 for Ba, 5.82 for Hf, 5.89 for Zr and −2.86 for O. A line's dipole needn't follow from the mean Born charges, since their principal values run from −4.60 to −1.99 for O."]}, "run_times": {"this_property": ["r²SCAN DFPT Γ-point phonons, permittivity and Born charges with their ground state (15 atoms, 4×4×4 k-mesh, further k-points of its own for the field's response): 43 s on 16 vCPUs (AMD EPYC)."]}}